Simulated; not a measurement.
{"formula": "AgMn2Se4", "space_group": "Fd-3m", "property": "relaxed structure and formation energy", "method": {"name": "r²SCAN", "program": "dft", "known_error": "On magnetic metals in our tests, it missed measured formation enthalpies by 0.08 eV per atom and volumes by 2% on average. Its competing phases and elements may have used any of our builds. Put on one zero, their energies agreed within 0.13 meV per atom in nine of ten, but about one magnetic run in fifty ended in another state."}, "notes": ["A learned potential took the relaxation's first steps, and DFT finished it. No distortion of lower symmetry was looked for, except any that an order of spins or orbitals brings, so the crystal may be unstable against one.", "The hull is built from a list of measured and predicted phases of these elements, in the same method. Most of those were relaxed by a learned potential and then loosely by DFT, which in a few left the potential's cell as it was.", "In our tests the cohesive energies of 22 transition metals missed by 0.4 eV per atom on average, and a compound carries its elements' errors in proportion.", "The states at the Fermi level are averaged over about 0.1 eV.", "The formation energy is relative to fcc Ag, antiferromagnetic δ-Mn (lower in r²SCAN than its usual form) and trigonal Se.", "Our list of phases has no other structure of this formula, so none was compared.", "Without a U, r²SCAN can turn an insulating sulfide or selenide with moments into a metal, as r²SCAN did GaV₄S₈ in our tests, though most such metals had no gap in HSE06 either.", "r²SCAN can give a metal moments that are too large, or that the real one lacks, and can choose the wrong order."], "caution": "Some of these results are doubtful; see the notes after them.", "values": {"formation_energy_eV_per_atom": -0.598, "energy_above_hull_meV_per_atom": 0, "cohesive_energy_eV_per_atom": 3.37, "band_gap_eV": 0.0, "states_at_fermi_level_per_eV_per_atom": 0.38, "unenhanced_sommerfeld_coefficient_mJ_per_K2_per_mol_of_atoms": 0.9, "density_g_per_cm3": 5.7, "volume_Å3_per_atom": 22.21, "magnetic_order": "ferromagnetic", "kind_of_order_is_decided_in_this_method": true, "net_moment_μB_per_formula_unit": 7.0, "dimensions_of_bonding": 3, "is_polar": false, "nearest_neighbours_Å": {"Mn–Se": 2.56, "Ag–Se": 2.57}, "neighbours": {"Ag": "4 Se at 2.57 Å [AgSe₄ tetrahedron]", "Mn": "6 Se at 2.56 Å [MnSe₆ octahedron, angles 84 to 96°]", "Se": "3 Mn at 2.56 Å and 1 Ag at 2.57 Å"}, "shortest_distances_of_other_pairs_Å": {"Mn–Mn": 3.8}, "lowest_mixture_of_other_formulas": [{"formula": "MnSe2", "space_group": "P-3m1", "share_of_atoms": 0.643, "formation_energy_eV_per_atom": -0.675, "structure_is_by_analogy": true}, {"formula": "Ag2Se", "space_group": "P2_12_12_1", "share_of_atoms": 0.214, "formation_energy_eV_per_atom": -0.132, "structure_is_from": "the Materials Project"}, {"formula": "MnSe", "space_group": "F-43m", "share_of_atoms": 0.143, "formation_energy_eV_per_atom": -0.94, "structure_is_from": "the Materials Project"}], "energy_above_that_mixture_meV_per_atom": -2}, "structure": {"origin_choice": 2, "cell": {"a": 10.754}, "sites": [["Ag", "8a", 0.125, 0.125, 0.125], ["Mn", "16d", 0.5, 0.5, 0.5], ["Se", "32e", 0.2629, 0.2629, 0.2629]], "relaxed_in": "r²SCAN", "before_relaxation": {"source": "a calculated one, made by putting other elements into a structure from the Materials Project or the Crystallography Open Database and relaxing it with the learned potential PET-OMat", "space_group": "Fd-3m", "origin_choice": 2, "cell": {"a": 10.776}, "sites": [["Ag", "8a", 0.125, 0.125, 0.125], ["Mn", "16d", 0.5, 0.5, 0.5], ["Se", "32e", 0.2637, 0.2637, 0.2637]]}}, "notes_on_the_results": {"notes": ["Through its 4 Se, Ag shares corners with 12 Mn. Through its 6 Se, Mn shares edges with 6 Mn, and corners with 6 Ag.", "The MnSe₂ in the mixture lies 46 meV per atom below a measured form, which is in space group Pa-3 (COD 1010097).", "The MnSe in the mixture lies 40 meV per atom below its usual form, which is in space group Fm-3m (COD 1541251).", "The relaxed crystal is itself among the listed phases, one from Alexandria.", "The Mn ions lie on a symmetry axis and, by a rough count from the net moment, may have their d level partly filled, and no run started from a Jahn–Teller distortion that alternates from ion to ion. So r²SCAN could have missed a gap that needs such a distortion, or an order of the orbitals or charges."]}, "run_times": {"relaxation_and_ground_state": ["The learned potential PET-OMat, first guess at the structure, which DFT may not use (14 atoms): 9 s on 4 vCPUs (AMD EPYC).", "r²SCAN single point, 9 runs (spin-polarised): from 8 s (14 atoms, 3×3×3 k-mesh) to 2.6 min (28 atoms, 108 k-points, light settings) on 4 vCPUs, summing to 9.2 min.", "r²SCAN relaxation, 2 runs (14 atoms, 5×5×5 k-mesh, spin-polarised): 20 s (5 steps) and 72 s (6 steps) on 4 vCPUs.", "r²SCAN relaxation (14 atoms, 7×7×7 k-mesh, spin-polarised, 5 steps): 34 s on 16 vCPUs (AMD EPYC).", "r²SCAN single point with band energies, 2 runs (14 atoms, 7×7×7 k-mesh, spin-polarised): 28 s (bands at 2 k-points) and 93 s (bands at 47 k-points) on 4 vCPUs (Intel Xeon).", "Together these used 61 vCPU-minutes."]}}